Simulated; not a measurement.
{"formula": "MgFe2CoC", "space_group": "P4/mmm", "property": "altermagnetism and spin splitting", "method": {"name": "r²SCAN", "program": "dft", "known_error": "Its classing of a given order agreed with a second analysis for all 137 antiferromagnets in our tests, so it is as sure as the calculated order and structure."}, "notes": ["The remaining notes are on the crystal's structure and ground state.", "r²SCAN puts the magnetic metals Cr, Fe and Co too low in energy beside many of their compounds, so one that has been made can seem unstable, most of all where that element is among its competing phases.", "r²SCAN can give a metal moments that are too large, or that the real one lacks, and can choose the wrong order."], "caution": "The crystal's structure or ground state is in some doubt; see the notes after the results.", "structure": {"cell": {"a": 3.869, "c": 3.884}, "sites": [["Mg", "1a", 0, 0, 0], ["Fe", "2e", 0, 0.5, 0.5], ["Co", "1c", 0.5, 0.5, 0], ["C", "1d", 0.5, 0.5, 0.5]], "relaxed_in": "r²SCAN", "starting_structure": "a calculated one from the Alexandria database"}, "values": {"is_altermagnet": false, "largest_spin_moment_within_a_sphere_μB": 2.29}, "ground_state": {"method": "r²SCAN", "program": "dft", "energy_above_hull_meV_per_atom": 211, "magnetic_order": "antiferromagnetic", "kind_of_order_is_decided_in_this_method": false}, "notes_on_the_results": {"notes": ["In the calculated order, spins are opposed in half of the Fe–Fe pairs at 2.74 Å and in half of the Co–Fe pairs at 2.74 Å. The real crystal's pattern can be another.", "It isn't an altermagnet, since a translation takes one spin's atoms to the other's, which makes the two spins' bands the same at every k-point. None of the orders that were searched is one.", "The remaining notes are on the crystal's structure and ground state.", "In its magnetic order, a distortion strains the crystal by up to 2.0%, which is averaged out in the structure that is given.", "The search for the ground state has two passes, and its times and messages cover both. That descent is used where it ends clearly lower. The competing phases had no such descent, so a magnetic one may have a lower state too, which would raise the crystal against it.", "The filling of the orbitals can lower the symmetry, and so split sites and k-points that would be equivalent. The space group, polarity and names of k-points here are those of the structure with any slight distortion averaged out. To within 0.01 Å, the relaxed atoms themselves have the space group P-1."]}}